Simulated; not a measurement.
{"case": "P in place of Si at the interface of SiO₂ on Si(110), abrupt model", "method": "The results below are calculated by density functional theory, and not measured. Each follows the name of its functional. The learned potential PET-MAD relaxed 294 starting structures. From its lowest and displacements of the best, r²SCAN in our DFT code (PAW, 500 eV, Gaussian smearing of 0.1 eV) relaxed 35 to 0.02 eV/Å on a shifted 3×3 k-mesh, and gave the listed sites' values on 6×5. The slab has a dipole correction. Its two ends are held, at the distance that PET-MAD's relaxation or else the clean cell gave, unless r²SCAN's stress across it was over 0.3 GPa and so reset that. HSE06, also in our DFT code, ran on the whole cell at r²SCAN's structures. Its value is its difference from r²SCAN on 3×3, added to r²SCAN's. Taking that on 2×2 instead moves the energies and shifts that are given by up to 0.01 eV. For the lower density, only each region's lowest site, and any undistorted rival of a distorted one, were relaxed again by r²SCAN in a wider cell, with spin where they had it and values on 3×3. The meshes leave a change of under about 0.03 eV between the densities unresolved. A site has spin only where a moment is given, but HSE06 also allows it on the others that have no wide gap. Nothing has spin–orbit coupling.", "check_against_measurements": "This method failed its check against measurements: at Si/SiO₂, r²SCAN missed six segregation energies from silicon's interior by 0.46 eV (root mean square), binding all five donors and acceptors 0.4 to 0.5 eV too weakly, and HSE06 did no better. Four energies that involve the oxide's interior put the dopant 2.5 to 4.6 eV too high there, and five potential steps missed measured changes in the band offset, mostly at unknown densities of dopant, by 1.06 eV, against 0.64 eV for guessing no change. No measurement tested the offsets themselves, which site is lowest, or any interface but SiO₂ on Si and on SiC.", "numerical_checks": "In 13 cases at insulators, r²SCAN single points in VASP came within 0.06 eV of our DFT code's for one segregation energy each and any shift, and a finer k-mesh moved those by up to 0.03 eV. A longer search found one lower site for that energy, of N by 0.18 eV, and a form of Se in Si that only a dense sheet can take.", "limits": "This is one ordered interface at 0 K, with one dopant atom in each cell. It has no steps, dislocations, vacancies, clusters or second phases, which can dominate a real sample, and nothing tests whether so much of the dopant would dissolve.", "interface": "Calculated figures here are r²SCAN's, unless another method is named. The slab has 30 Å of Si(110), at r²SCAN's lattice constant (a = 5.444 Å), under 16 Å of SiO₂. The oxide is one small network of SiO₄ tetrahedra, of about 2.2 g/cm³ on average, which stands in for the glass but repeats with the cell. The middle of its widest cage is about 2.9 Å from the nearest atom. No bond dangles, and hydrogen closes both outer faces. The cell has six Si atoms that bond both to O and to the semiconductor, with which they are counted. They lie in one plane, and each has one O neighbour. It is from 176 networks that were annealed by switching bonds under a model of springs. Of the denser ones with this bonding, the learned potential PET-MAD picked and annealed four of low energy, and r²SCAN's energies chose among those. A real interface has many local structures, and this is only one. It was relaxed in r²SCAN with its top free, and its outer atoms at both ends are held from then on. Two dozen coolings of 3 ps with PET-MAD, which began at 700 to 1900 K, all returned to it.", "definitions": "The segregation energy is that of the cell with P on the lowest site found at the interface, less that with it on the lowest found in one side's interior, both in place of Si. It is negative where the dopant prefers the interface, which reaches from about 4.8 Å under the boundary to 3.0 Å over it. The boundary is the height at which Si, below, meets SiO₂. The energies in sites count from that lowest site at the interface. Every cell is neutral and has one dopant, so in an interior too the dopants form a sheet. Its carriers can pass to the other side, 1 to 2 nm away, so that reference isn't a bulk crystal's at a set Fermi level. The shift, or potential step, is the rise that the dopant gives to the bands of SiO₂ against those of Si, from the electrostatic potential at each side's deep atoms. P was also tried in place of O or as an interstitial, with DFT only where the potential put that near the lowest. Sites that replace different atoms are compared at the chemical potentials that the crystals Si and SiO₂ set, which is the oxygen-poor limit, with silica or germania in the quartz form.", "warnings": ["Some of these results are doubtful; see the notes after them."], "dopant_density_in_1e14_per_cm2": 1.59, "segregation_energy_eV": {"from the interior of Si": {"r2SCAN": 0.0, "HSE06": 0.0}, "from the interior of SiO₂": {"r2SCAN": null, "HSE06": null}}, "potential_step_eV": {"r2SCAN": -0.52, "HSE06": -0.51}, "lowest_site_at_the_interface": {"relaxed_in": "r2SCAN", "place": "the second atomic layer of Si", "sort": "in place of Si", "height_over_the_boundary_A": -2.7, "neighbours": "4 Si at 2.28 to 2.37 Å", "replaces_atom": 9}, "partition_energy_eV": {"inside SiO₂ less inside Si": {"r2SCAN": null, "HSE06": null}}, "at_a_lower_density_in_r2SCAN": {"dopant_density_in_1e14_per_cm2": 0.8, "segregation_energy_eV": {"from the interior of Si": 0.01, "from the interior of SiO₂": null}, "potential_step_eV": -0.45, "neighbours_at_the_interface": "4 Si at 2.29 to 2.38 Å"}, "sites": [{"relaxed_in": "r2SCAN", "place": "the interior of Si", "sort": "in place of Si", "height_over_the_boundary_A": -14.1, "neighbours": "4 Si at 2.34 to 2.35 Å", "replaces_atom": 44, "counts_as_the_interface": false, "energy_eV": {"r2SCAN": 0.0, "HSE06": 0.0}}, {"relaxed_in": "r2SCAN", "place": "the fifth atomic layer of Si", "sort": "in place of Si", "height_over_the_boundary_A": -8.4, "neighbours": "4 Si at 2.33 to 2.35 Å", "replaces_atom": 26, "counts_as_the_interface": false, "energy_eV": {"r2SCAN": 0.03}, "raises_the_upper_ends_levels_against_the_lowers_by_eV": {"r2SCAN": -0.25}}, {"relaxed_in": "r2SCAN", "place": "the third atomic layer of Si", "sort": "in place of Si", "height_over_the_boundary_A": -4.6, "neighbours": "4 Si at 2.30 to 2.34 Å", "replaces_atom": 17, "counts_as_the_interface": true, "energy_eV": {"r2SCAN": 0.08}, "potential_step_eV": {"r2SCAN": -0.41}}, {"relaxed_in": "r2SCAN", "place": "the second atomic layer of Si", "sort": "in place of Si", "height_over_the_boundary_A": -2.7, "neighbours": "4 Si at 2.28 to 2.37 Å", "replaces_atom": 9, "counts_as_the_interface": true, "energy_eV": {"r2SCAN": 0.0, "HSE06": 0.0}, "potential_step_eV": {"r2SCAN": -0.52, "HSE06": -0.51}}, {"relaxed_in": "r2SCAN", "place": "the second atomic layer of Si", "sort": "in place of Si", "height_over_the_boundary_A": -2.6, "neighbours": "4 Si at 2.31 to 2.37 Å", "replaces_atom": 12, "counts_as_the_interface": true, "energy_eV": {"r2SCAN": 0.08}, "potential_step_eV": {"r2SCAN": -0.5}}, {"relaxed_in": "r2SCAN", "place": "the second atomic layer of Si", "sort": "in place of Si", "height_over_the_boundary_A": -2.6, "neighbours": "4 Si at 2.31 to 2.40 Å", "replaces_atom": 8, "counts_as_the_interface": true, "energy_eV": {"r2SCAN": 0.01, "HSE06": 0.02}, "potential_step_eV": {"r2SCAN": -0.54, "HSE06": -0.53}}, {"relaxed_in": "r2SCAN", "place": "the first atomic layer of Si", "sort": "in place of Si", "height_over_the_boundary_A": -0.5, "neighbours": "1 O at 1.75 Å and 3 Si at 2.30 to 2.36 Å", "replaces_atom": 1, "moment_muB": {"r2SCAN": 1.0}, "counts_as_the_interface": true, "energy_eV": {"r2SCAN": 0.81}, "potential_step_eV": {"r2SCAN": -0.03}}, {"relaxed_in": "r2SCAN", "place": "the interior of SiO₂", "sort": "in place of Si", "height_over_the_boundary_A": 6.0, "neighbours": "4 O at 1.57 to 1.70 Å", "replaces_atom": 116, "moment_muB": {"r2SCAN": 1.0}, "counts_as_the_interface": false, "energy_eV": {"r2SCAN": 4.76}, "raises_the_upper_ends_levels_against_the_lowers_by_eV": {"r2SCAN": -0.15}}, {"relaxed_in": "r2SCAN", "place": "the interior of SiO₂", "sort": "in place of Si", "height_over_the_boundary_A": 6.2, "neighbours": "4 O at 1.57 to 1.70 Å", "replaces_atom": 116, "moment_muB": {"r2SCAN": 1.0}, "counts_as_the_interface": false, "energy_eV": {"r2SCAN": 4.63, "HSE06": 4.46}}, {"relaxed_in": "r2SCAN", "place": "the interior of SiO₂", "sort": "in place of O", "height_over_the_boundary_A": 6.9, "neighbours": "2 Si at 2.21 to 2.22 Å", "replaces_atom": 150, "moved_off_that_site_A": 0.8, "moment_muB": {"r2SCAN": 1.0}, "counts_as_the_interface": false, "energy_eV": {"r2SCAN": 0.95}}, {"relaxed_in": "r2SCAN", "place": "the interior of SiO₂", "sort": "in place of O", "height_over_the_boundary_A": 9.3, "neighbours": "2 Si at 2.21 to 2.23 Å", "replaces_atom": 141, "moved_off_that_site_A": 0.9, "moment_muB": {"r2SCAN": 1.0}, "counts_as_the_interface": false, "energy_eV": {"r2SCAN": 0.98}}], "change_in_an_electrons_potential_energy": {"about": "In r²SCAN, with the dopant on that lowest site: the median over the other atoms in slices of 4 Å, against the deep atoms of Si.", "height_over_the_boundary_A": [-30, -27, -23, -18, -13, -9, -5, -2, 2, 6, 10, 14, 16], "eV": [0.01, 0.01, 0.01, 0.0, -0.04, -0.12, -0.29, -0.47, -0.5, -0.51, -0.52, -0.52, -0.52]}, "why_null": ["For r²SCAN's segregation energy from SiO₂, HSE06's segregation energy from SiO₂, r²SCAN's partition energy, HSE06's partition energy and the lower density's energy from SiO₂: such values for the interior of SiO₂ missed measurements by 2.5 eV or more, so the calculated energies in the oxide are given only in sites."], "structures": {"about": "Cartesian positions in Å, both relaxed in r²SCAN. The doped one has the lowest site at the interface, and began from PET-MAD's relaxed structure. Atoms count from 1.", "cell": [[6.668, 0.0, 0.0], [0.0, 9.4299, 0.0], [0.0, 0.0, 60.9829]], "boundary_z": 37.24, "held_atoms": [91, 92, 93, 94, 95, 96, 97, 98, 99, 100, 101, 102, 104, 106, 117, 118, 125, 126, 127, 128, 137, 143, 154, 155, 166], "clean": ["Si 4.571 6.279 36.645", "Si 4.229 8.581 36.469", "Si 6.435 0.035 36.541", "Si 2.240 3.144 36.678", "Si 2.342 5.548 36.614", "Si 6.650 2.376 36.576", "Si 3.304 2.419 34.663", "Si 5.580 3.126 34.613", "Si 3.209 0.052 34.579", "Si 1.186 6.282 34.656", "Si 5.652 5.469 34.716", "Si 0.985 8.660 34.629", "Si 2.216 3.166 32.716", "Si 4.475 6.299 32.797", "Si 4.385 8.659 32.703", "Si 2.254 5.518 32.715", "Si 6.608 0.000 32.681", "Si 0.001 2.353 32.690", "Si 5.564 5.518 30.839", "Si 5.549 3.158 30.787", "Si 1.079 8.649 30.774", "Si 1.122 6.297 30.797", "Si 3.300 0.005 30.772", "Si 3.328 2.365 30.798", "Si 4.448 6.295 28.897", "Si 4.425 8.651 28.858", "Si 6.644 0.012 28.855", "Si 2.217 3.151 28.871", "Si 2.225 5.507 28.873", "Si 6.659 2.371 28.864", "Si 3.327 2.365 26.945", "Si 5.549 3.153 26.941", "Si 3.319 0.007 26.935", "Si 1.109 6.295 26.949", "Si 5.553 5.510 26.962", "Si 1.097 8.653 26.938", "Si 2.216 3.151 25.020", "Si 4.441 6.294 25.031", "Si 4.435 8.651 25.015", "Si 2.218 5.509 25.023", "Si 6.657 0.008 25.014", "Si 6.661 2.366 25.018", "Si 5.551 5.508 23.102", "Si 5.550 3.151 23.094", "Si 1.103 8.651 23.092", "Si 1.106 6.293 23.097", "Si 3.326 0.007 23.091", "Si 3.328 2.364 23.095", "Si 4.440 6.293 21.175", "Si 4.439 8.650 21.168", "Si 6.661 0.006 21.167", "Si 2.217 3.149 21.170", "Si 2.217 5.507 21.172", "Si 6.662 2.364 21.169", "Si 3.329 2.363 19.245", "Si 5.552 3.149 19.244", "Si 3.329 0.005 19.243", "Si 1.107 6.292 19.246", "Si 5.552 5.506 19.248", "Si 1.106 8.649 19.244", "Si 2.219 3.148 17.320", "Si 4.442 6.291 17.322", "Si 4.441 8.648 17.319", "Si 2.219 5.505 17.321", "Si 6.664 0.004 17.319", "Si 6.664 2.362 17.320", "Si 5.553 5.504 15.397", "Si 5.554 3.147 15.395", "Si 1.108 8.648 15.395", "Si 1.108 6.290 15.396", "Si 3.331 0.003 15.394", "Si 3.331 2.361 15.396", "Si 4.443 6.289 13.471", "Si 4.443 8.647 13.470", "Si 6.666 0.003 13.470", "Si 2.220 3.146 13.470", "Si 2.220 5.503 13.471", "Si 6.666 2.360 13.471", "Si 3.333 2.359 11.547", "Si 5.555 3.145 11.547", "Si 3.332 0.002 11.546", "Si 1.109 6.289 11.547", "Si 5.555 5.502 11.547", "Si 1.110 8.646 11.547", "Si 2.221 3.145 9.626", "Si 4.443 6.288 9.626", "Si 4.446 8.644 9.626", "Si 2.223 5.501 9.627", "Si 6.666 0.002 9.626", "Si 0.001 2.357 9.626", "Si 5.557 5.501 7.713", "Si 5.557 3.143 7.713", "Si 1.111 8.644 7.713", "Si 1.111 6.287 7.713", "Si 3.334 0.000 7.713", "Si 3.334 2.357 7.713", "H 4.857 5.996 6.500", "H 6.257 2.648 6.500", "H 0.411 9.139 6.500", "H 1.811 5.792 6.500", "H 4.034 8.935 6.500", "H 2.634 2.852 6.500", "Si 4.274 1.048 41.180", "Si 6.272 7.637 53.025", "Si 4.802 2.743 46.006", "Si 1.332 0.347 51.787", "Si 0.425 6.705 47.900", "Si 3.953 4.402 43.784", "Si 2.494 8.519 49.244", "Si 0.577 8.476 45.537", "Si 4.828 5.593 39.703", "Si 6.190 1.071 43.746", "Si 1.871 2.492 42.396", "Si 2.249 1.293 47.078", "Si 6.578 4.804 42.022", "Si 1.967 6.720 43.481", "Si 3.644 4.397 51.388", "Si 1.376 5.058 53.202", "Si 4.918 6.892 50.216", "Si 0.308 3.654 47.938", "Si 3.022 7.815 40.930", "Si 0.970 3.230 50.886", "Si 4.476 2.793 38.754", "Si 1.809 8.033 38.304", "H 2.606 0.671 52.447", "H 4.770 3.609 51.876", "H 1.354 4.396 54.510", "H 5.333 7.725 54.144", "O 3.150 8.764 37.726", "O 1.012 1.420 43.235", "O 1.479 2.662 47.446", "O 5.158 1.238 42.516", "O 6.112 6.730 49.164", "O 3.151 2.434 37.880", "O 2.795 1.695 41.339", "O 1.851 7.340 48.343", "O 2.905 5.140 52.645", "O 1.627 7.459 44.861", "O 4.143 4.142 39.559", "O 6.168 5.502 40.614", "O 6.495 7.634 46.705", "O 0.851 3.527 41.676", "O 5.483 7.236 51.678", "O 4.911 1.679 39.835", "O 5.569 3.108 47.370", "O 1.568 8.754 50.550", "O 3.301 5.856 43.693", "O 0.481 8.817 37.865", "O 3.603 1.708 46.306", "O 6.211 9.009 44.397", "O 5.806 2.084 44.934", "O 5.246 4.325 42.812", "O 2.604 0.478 48.426", "O 0.521 4.199 52.108", "O 0.326 9.074 52.838", "O 2.570 3.403 50.676", "O 1.343 0.333 46.149", "O 1.835 8.144 39.901", "O 2.863 3.289 43.377", "O 5.754 3.048 37.795", "O 0.614 5.165 47.426", "O 4.194 8.904 40.903", "O 3.713 6.426 40.514", "O 0.188 3.654 49.548", "O 2.327 7.825 42.374", "O 0.743 6.530 53.349", "O 4.311 4.130 45.334", "O 1.723 6.467 37.855", "O 0.627 1.699 51.241", "O 3.970 8.090 49.709", "O 5.160 6.146 38.209", "O 4.092 5.506 50.300", "O 0.724 5.819 42.975"], "doped": ["Si 4.541 6.236 36.618", "Si 4.176 8.541 36.395", "Si 6.398 -0.001 36.496", "Si 2.251 3.067 36.683", "Si 2.330 5.484 36.606", "Si 6.658 2.328 36.594", "Si 3.333 2.367 34.666", "Si 5.597 3.071 34.629", "P 3.197 0.010 34.539", "Si 1.189 6.235 34.664", "Si 5.653 5.425 34.725", "Si 0.978 8.601 34.622", "Si 2.227 3.115 32.728", "Si 4.474 6.256 32.828", "Si 4.417 8.610 32.724", "Si 2.266 5.465 32.738", "Si 6.624 -0.024 32.687", "Si 0.019 2.318 32.705", "Si 5.570 5.493 30.864", "Si 5.561 3.130 30.811", "Si 1.091 8.610 30.791", "Si 1.131 6.255 30.824", "Si 3.308 -0.021 30.808", "Si 3.346 2.334 30.815", "Si 4.457 6.266 28.923", "Si 4.446 8.618 28.897", "Si 6.658 -0.014 28.879", "Si 2.229 3.123 28.895", "Si 2.238 5.476 28.899", "Si 6.676 2.342 28.891", "Si 3.342 2.339 26.974", "Si 5.563 3.128 26.971", "Si 3.334 -0.018 26.975", "Si 1.121 6.269 26.979", "Si 5.565 5.484 26.990", "Si 1.112 8.627 26.966", "Si 2.229 3.128 25.052", "Si 4.453 6.271 25.063", "Si 4.450 8.628 25.053", "Si 2.230 5.485 25.054", "Si 6.671 -0.014 25.046", "Si 6.675 2.343 25.049", "Si 5.562 5.488 23.134", "Si 5.562 3.131 23.127", "Si 1.116 8.631 23.124", "Si 1.118 6.274 23.130", "Si 3.338 -0.013 23.128", "Si 3.340 2.344 23.127", "Si 4.451 6.275 21.208", "Si 4.450 8.633 21.203", "Si 6.672 -0.011 21.201", "Si 2.228 3.132 21.203", "Si 2.228 5.489 21.204", "Si 6.673 2.346 21.202", "Si 3.338 2.348 19.278", "Si 5.561 3.134 19.278", "Si 3.338 -0.010 19.279", "Si 1.116 6.277 19.280", "Si 5.561 5.491 19.281", "Si 1.115 8.634 19.277", "Si 2.226 3.135 17.353", "Si 4.449 6.279 17.355", "Si 4.448 8.636 17.353", "Si 2.226 5.493 17.354", "Si 6.671 -0.008 17.353", "Si 6.671 2.350 17.353", "Si 5.559 5.495 15.429", "Si 5.560 3.137 15.428", "Si 1.114 8.638 15.427", "Si 1.114 6.280 15.429", "Si 3.337 -0.006 15.428", "Si 3.336 2.351 15.428", "Si 4.448 6.282 13.504", "Si 4.447 8.639 13.503", "Si 6.670 -0.005 13.503", "Si 2.225 3.139 13.503", "Si 2.224 5.496 13.503", "Si 6.670 2.353 13.503", "Si 3.336 2.354 11.579", "Si 5.558 3.140 11.580", "Si 3.335 -0.003 11.580", "Si 1.112 6.284 11.580", "Si 5.558 5.497 11.580", "Si 1.113 8.641 11.579", "Si 2.222 3.142 9.658", "Si 4.445 6.286 9.659", "Si 4.447 8.642 9.658", "Si 2.224 5.498 9.658", "Si 6.667 -0.001 9.658", "Si 0.002 2.355 9.658", "Si 5.557 5.501 7.744", "Si 5.557 3.143 7.744", "Si 1.111 8.644 7.744", "Si 1.111 6.287 7.744", "Si 3.334 0.000 7.744", "Si 3.334 2.357 7.744", "H 4.857 5.996 6.531", "H 6.257 2.648 6.531", "H 0.411 9.139 6.531", "H 1.811 5.792 6.531", "H 4.034 8.935 6.531", "H 2.634 2.852 6.531", "Si 4.234 1.044 41.202", "Si 6.272 7.637 53.025", "Si 4.780 2.770 46.002", "Si 1.332 0.347 51.787", "Si 0.430 6.705 47.904", "Si 3.902 4.404 43.762", "Si 2.497 8.522 49.243", "Si 0.563 8.478 45.534", "Si 4.798 5.599 39.683", "Si 6.151 1.076 43.761", "Si 1.821 2.491 42.387", "Si 2.238 1.294 47.076", "Si 6.526 4.797 42.008", "Si 1.912 6.712 43.450", "Si 3.644 4.397 51.388", "Si 1.376 5.058 53.202", "Si 4.918 6.892 50.215", "Si 0.294 3.660 47.939", "Si 2.974 7.812 40.892", "Si 0.968 3.231 50.885", "Si 4.484 2.770 38.768", "Si 1.739 7.980 38.239", "H 2.606 0.671 52.447", "H 4.770 3.609 51.876", "H 1.354 4.396 54.510", "H 5.333 7.725 54.144", "O 3.012 8.756 37.557", "O 0.965 1.412 43.219", "O 1.447 2.650 47.445", "O 5.096 1.231 42.552", "O 6.114 6.729 49.165", "O 3.167 2.385 37.896", "O 2.756 1.698 41.336", "O 1.855 7.341 48.344", "O 2.905 5.140 52.645", "O 1.600 7.471 44.826", "O 4.138 4.137 39.537", "O 6.133 5.518 40.607", "O 6.499 7.630 46.707", "O 0.801 3.521 41.660", "O 5.483 7.236 51.678", "O 4.902 1.675 39.874", "O 5.543 3.151 47.364", "O 1.570 8.755 50.549", "O 3.256 5.861 43.654", "O 0.357 8.680 37.817", "O 3.588 1.728 46.309", "O 6.173 9.020 44.422", "O 5.795 2.105 44.944", "O 5.185 4.310 42.778", "O 2.602 0.479 48.422", "O 0.521 4.199 52.108", "O 0.326 9.074 52.838", "O 2.567 3.406 50.673", "O 1.345 0.327 46.141", "O 1.832 8.175 39.823", "O 2.802 3.293 43.377", "O 5.774 3.002 37.821", "O 0.626 5.166 47.433", "O 4.149 8.898 40.923", "O 3.670 6.424 40.484", "O 0.178 3.651 49.550", "O 2.227 7.796 42.310", "O 0.743 6.530 53.349", "O 4.277 4.143 45.311", "O 1.720 6.394 37.867", "O 0.627 1.699 51.241", "O 3.973 8.093 49.707", "O 5.124 6.163 38.191", "O 4.093 5.507 50.301", "O 0.664 5.793 42.990"]}, "notes_on_the_results": {"warnings": ["In r²SCAN a site in the third atomic layer of Si is only 0.08 eV over the interface's lowest and gives a shift of −0.41 eV, so the shift hangs on which is taken.", "The doped cell has a partly filled band. So its step includes the band bending in Si by any carriers that balance the dopant's charge, and isn't a change in the band offset."]}, "run_times": ["r²SCAN relaxation in our DFT code, 45 runs (173 to 346 atoms): 79 to 1,568 s each on 16 vCPUs (AMD EPYC).", "search of the dopant's sites with the learned potential PET-MAD (173 atoms): 941 s on 16 vCPUs (AMD EPYC).", "r²SCAN single point in our DFT code, 25 runs (2 to 346 atoms): 4 to 460 s each on 16 vCPUs (AMD EPYC).", "r²SCAN single point in our DFT code, 6 runs (173 to 346 atoms): 204 to 431 s each on 32 vCPUs (AMD EPYC).", "HSE06 single point in our DFT code, 5 runs (173 atoms): 136 to 149 s each on 32 vCPUs (AMD EPYC).", "HSE06 single point in our DFT code, 4 runs (173 atoms): 233 to 638 s each on 60 vCPUs (AMD EPYC, Intel Xeon).", "HSE06 single point in our DFT code (173 atoms): 112 s on 16 vCPUs (AMD EPYC).", "r²SCAN relaxation in our DFT code (346 atoms): 760 s on 32 vCPUs (AMD EPYC).", "r²SCAN band edges of a bulk crystal in our DFT code, 2 runs (2 atoms): 4 to 5 s each on 16 vCPUs (AMD EPYC).", "HSE06 band edges of a bulk crystal in our DFT code (2 atoms): 6 s on 16 vCPUs (AMD EPYC)."]}